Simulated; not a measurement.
{"series": "dissociative adsorption, as the crystal changes (reaction: CBr₄(g) → CBr₃* + Br*; face: (001)-β2(2×4); cover of the other sites: none; at the two atoms of one dimer (bare As and bare As))", "what_changes": "the crystal", "about": "These values are gathered from the members' own records, and the series may have further members that aren't given here. A pair of members is compared in the methods that have both. The methods disagree on it if two put it in opposite orders, each by more than any stated margin, and it's otherwise too close to tell if one is within that margin. Signs are counted likewise. A percentage is null where the mean size is within the margin. Agreement between methods doesn't show that they're right.", "quantities": [{"quantity": "the adsorption energy, in eV", "methods_and_checks": ["Plane-wave PAW DFT on slabs in the DFT code, with no zero-point terms. A learned potential proposed the structures, r²SCAN+rVV10 converged them, and any other method is a single point on those. This sort of step missed our check against measurements. Against 3 measured activation energies of hydrides' and HCl's sticking on Si(001) and Ge(001), with zero-point terms added and the lowest of our mechanisms for each, r²SCAN+rVV10 was off by 0.33 eV on average (98% of their mean size), and too low in each. On the same structures the error was 0.26 eV (77%) in HSE06-D3(BJ), 0.21 eV (62%) in rev-vdW-DF2, 0.19 eV (57%) in RPBE. An apparent activation energy of sticking is only a rough measure of the saddle's energy from the gas. RPBE has no dispersion term, so can put a state that dispersion binds, as it does a large adsorbed molecule, far too high. The methods' agreement is therefore also counted without it."], "members": [{"member": "GaAs", "note": "Its own record lists a doubt.", "r²SCAN+rVV10": -0.78, "HSE06-D3(BJ)": -0.94, "rev-vdW-DF2": -0.67, "RPBE": 0.24, "ωB97M-V": -0.45}, {"member": "InAs", "note": "Its own record lists a doubt.", "r²SCAN+rVV10": -0.88, "HSE06-D3(BJ)": -1.0, "rev-vdW-DF2": -0.74, "RPBE": 0.09}], "agreement": {"margin": 0.03, "all methods but RPBE": {"on_each_member's_sign": {"agree": 2, "disagree": 0}, "on_each_pair's_order": {"agree": 1, "disagree": 0}}, "all methods": {"on_each_member's_sign": {"agree": 0, "disagree": 2}, "on_each_pair's_order": {"agree": 1, "disagree": 0}}, "HSE06-D3(BJ) against r²SCAN+rVV10": {"on_each_member's_sign": {"agree": 2, "disagree": 0}, "on_each_pair's_order": {"agree": 1, "disagree": 0}, "mean_difference": -0.14, "mean_absolute_difference_as_percent_of_the_mean_size": 16.9, "mean_absolute_difference_in_changes_between_members_as_percent_of_their_mean_size": 40.0}, "rev-vdW-DF2 against r²SCAN+rVV10": {"on_each_member's_sign": {"agree": 2, "disagree": 0}, "on_each_pair's_order": {"agree": 1, "disagree": 0}, "mean_difference": 0.125, "mean_absolute_difference_as_percent_of_the_mean_size": 15.1, "mean_absolute_difference_in_changes_between_members_as_percent_of_their_mean_size": 30.0}, "RPBE against r²SCAN+rVV10": {"on_each_member's_sign": {"agree": 0, "disagree": 2}, "on_each_pair's_order": {"agree": 1, "disagree": 0}, "mean_difference": 0.995, "mean_absolute_difference_as_percent_of_the_mean_size": 119.9, "mean_absolute_difference_in_changes_between_members_as_percent_of_their_mean_size": 50.0}}}]}